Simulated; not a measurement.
{"formula": "Bi2ZnCrO6", "space_group": "P1", "property": "electric field gradients and quadrupole couplings", "method": {"name": "r²SCAN+U (U = 1 eV on Cr)", "program": "dft", "known_error": "In our tests on 74 crystals, none a known magnet or with a U, 83 quadrupole couplings lay typically 10% from the measured ones, but small ones can be far off, and in four salts with nearly degenerate d orbitals Fe's Mössbauer splittings were mostly 1.6 to 3 times too large."}, "notes": ["The gradients are for atoms at rest. Vzz is the tensor's principal value of largest size. A coupling is the size of eQVzz/h, for the isotope's tabulated quadrupole moment Q (Stone, IAEA, INDC(NDS)-0833, 2021, and for Bi arXiv:2503.19488). A site's number counts its element's sites in the structure's order. The gradients are calculated with harder PAW data than usual, which can change the gradients at elements other than Bi by about a tenth.", "Spin–orbit coupling is left out, which can move the gradients at and beside Bi. In our tests it moved some heavy elements' by next to nothing, and Bi's in Bi₂Se₃ by over half.", "The gradients are those of the magnetic state, whose order, uneven filling of the orbitals or slight distortion can give a site a gradient or an asymmetry that the structure's symmetry forbids. Where it makes a site's atoms differ, the largest is given. An NQR line leaves out the hyperfine field of that order, which would split it.", "The remaining notes are on the crystal's structure and ground state.", "r²SCAN+U can choose the wrong magnetic order, or give one to a crystal that really has none.", "With a U, an order of the d orbitals can distort a crystal far more than it really does."], "caution": "Some of these results are doubtful; see the notes after them.", "values": {"sites": {"Bi1": {"Vzz_1e21_V_per_m2": -51.3, "asymmetry": 0.44, "Vzz_axis": "at 15° to its shortest bond (to O)", "isotope": "209Bi", "quadrupole_coupling_size_MHz": 524, "highest_NQR_line_MHz": 85.9}, "Bi2": {"Vzz_1e21_V_per_m2": -36.5, "asymmetry": 0.61, "Vzz_axis": "at 27° to its shortest bond (to O)", "isotope": "209Bi", "quadrupole_coupling_size_MHz": 372, "highest_NQR_line_MHz": 60.0}, "Zn": {"Vzz_1e21_V_per_m2": 4.58, "asymmetry": 0.72, "isotope": "67Zn", "quadrupole_coupling_size_MHz": 13.5, "highest_NQR_line_MHz": 3.74}, "Cr": {"Vzz_1e21_V_per_m2": -7.33, "asymmetry": 0.6, "isotope": "53Cr", "quadrupole_coupling_size_MHz": 26.6, "highest_NQR_line_MHz": 14.1}, "O1": {"Vzz_1e21_V_per_m2": -3.07, "asymmetry": 0.55, "isotope": "17O", "quadrupole_coupling_size_MHz": 1.9, "highest_NQR_line_MHz": 0.541}, "O2": {"Vzz_1e21_V_per_m2": -6.65, "asymmetry": 0.23, "isotope": "17O", "quadrupole_coupling_size_MHz": 4.12, "highest_NQR_line_MHz": 1.22}, "O3": {"Vzz_1e21_V_per_m2": -4.27, "asymmetry": 0.37, "isotope": "17O", "quadrupole_coupling_size_MHz": 2.64, "highest_NQR_line_MHz": 0.773}, "O4": {"Vzz_1e21_V_per_m2": 3.39, "asymmetry": 0.53, "isotope": "17O", "quadrupole_coupling_size_MHz": 2.1, "highest_NQR_line_MHz": 0.599}, "O5": {"Vzz_1e21_V_per_m2": -3.0, "asymmetry": 0.44, "isotope": "17O", "quadrupole_coupling_size_MHz": 1.86, "highest_NQR_line_MHz": 0.538}, "O6": {"Vzz_1e21_V_per_m2": 3.07, "asymmetry": 0.82, "isotope": "17O", "quadrupole_coupling_size_MHz": 1.9, "highest_NQR_line_MHz": 0.517}}}, "structure": {"cell": {"a": 5.391, "b": 5.468, "c": 5.691, "alpha": 117.17, "beta": 117.55, "gamma": 90.11}, "sites": [["Bi", "1a", 0, 0, 0], ["Bi", "1a", 0.4728, 0.501, 0.971], ["Zn", "1a", 0.723, 0.1921, 0.4595], ["Cr", "1a", 0.1701, 0.6426, 0.3863], ["O", "1a", 0.3279, 0.8287, 0.7936], ["O", "1a", 0.3781, 0.3447, 0.389], ["O", "1a", 0.4111, 0.8259, 0.3299], ["O", "1a", 0.8534, 0.3712, 0.2764], ["O", "1a", 0.8893, 0.8638, 0.2877], ["O", "1a", 0.9951, 0.3651, 0.8997]], "relaxed_in": "r²SCAN+U (U = 1 eV on Cr)", "starting_structure": "a calculated one from the Alexandria database"}, "ground_state": {"method": "r²SCAN+U", "program": "dft", "energy_above_hull_meV_per_atom": 86, "magnetic_order": "ferromagnetic"}, "notes_on_the_results": {"notes": ["By Löwdin's projections, Bi1's p orbital along the axis of Vzz holds 0.65 electrons, and the two across it 0.53 each on average; Bi2's p orbital along the axis of Vzz holds 0.61 electrons, and the two across it 0.53 each on average. These counts move charge from anions to cations, so they compare only between sites with like neighbours, and to about 0.03 electron. In our tests an imbalance of under 0.2 electron followed the gradient poorly.", "Where the asymmetry is near 1, Vzz's sign and axis say little.", "The remaining notes are on the crystal's structure and ground state.", "The crystal's relaxation began in space group R3 with 10 atoms in the primitive cell, and didn't keep that symmetry.", "The electrons with a U may settle in several states, and this is the lowest that a search found in this cell.", "In our tests on oxides of tetravalent or pentavalent Cr, so narrow a gap in r²SCAN with a U was typically a quarter of HSE06's. So it may be several times too narrow, though the only one that we could set against measurement was too wide."]}, "run_times": {"this_property": ["r²SCAN+U single point with electric field gradients (20 atoms, 392 k-points, spin-polarised, 800 eV cutoff): 20 min on 16 vCPUs (AMD EPYC).", "r²SCAN+U single point (20 atoms, 392 k-points, spin-polarised): 3.9 min on 16 vCPUs (AMD EPYC).", "Together these used 6.4 vCPU-hours."]}}